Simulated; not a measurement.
{"formula": "Sr6Mn3FeO14", "space_group": "Amm2", "property": "band gap", "method": {"name": "HSE06, without phonons or spin–orbit coupling", "program": "dft", "known_error": "In our tests HSE06 and r²SCAN disagreed on which magnets are half-metals, as on Co₂MnSi and Co₂FeSi, and we have no test of one spin's gap against measurement."}, "notes": ["HSE06 exaggerates a metal's splitting of the spins, and can make a half-metal of one that really has no such gap, or no moments.", "The calculation keeps the crystal's symmetry, so it could miss a gap that needs orbitals or charges to order, or atoms to pair.", "The remaining notes are on the crystal's structure and ground state.", "r²SCAN+U can choose the wrong magnetic order, or give one to a crystal that really has none."], "caution": "The crystal's structure or ground state is in some doubt; see the notes after the results.", "structure": {"cell": {"a": 5.408, "b": 5.408, "c": 20.034}, "sites": [["Sr", "2a", 0, 0, -0.0003], ["Sr", "2a", 0, 0, 0.1824], ["Sr", "2a", 0, 0, 0.3662], ["Sr", "2b", 0.5, 0, 0.5], ["Sr", "2b", 0.5, 0, 0.6823], ["Sr", "2b", 0.5, 0, 0.8657], ["Mn", "2a", 0, 0, 0.5858], ["Mn", "2a", 0, 0, 0.7791], ["Mn", "2b", 0.5, 0, 0.28], ["Fe", "2b", 0.5, 0, 0.0866], ["O", "2a", 0, 0, 0.4907], ["O", "2a", 0, 0, 0.6835], ["O", "2a", 0, 0, 0.8741], ["O", "2b", 0.5, 0, 0.1825], ["O", "2b", 0.5, 0, 0.3746], ["O", "2b", 0.5, 0, 0.9903], ["O", "8f", 0.2484, 0.2483, 0.5871], ["O", "8f", 0.2504, 0.2497, 0.2784]], "relaxed_in": "r²SCAN+U (U = 1.7 eV on Mn and 2.5 eV on Fe)", "starting_structure": "a calculated one from the Materials Project"}, "values": {"band_gap_eV": 0.0, "gap_of_one_spin_eV": 1.93, "sizes_of_the_largest_moments_within_atomic_spheres_μB": {"Fe": 3.46, "Mn": 2.79}}, "ground_state": {"method": "r²SCAN+U", "program": "dft", "energy_above_hull_meV_per_atom": 14, "band_gap_eV": 0.0, "magnetic_order": "ferrimagnetic", "kind_of_order_is_decided_in_this_method": false}, "notes_on_the_results": {"notes": ["It is a half-metal in HSE06: the minority spin has a gap of 1.93 eV, with the Fermi level about 0.7 eV above the gap's lower edge.", "In r²SCAN+U it is a half-metal too.", "The remaining notes are on the crystal's structure and ground state.", "The magnetic order is undecided, since the lowest states are too close to rank with confidence.", "The crystal comes out as a metal with its U, which suits insulators: a U favours moments, and an order of charges or orbitals that would open a gap can be missed."]}, "run_times": {"this_property": ["HSE06 single point with band energies (24 atoms, 75 k-points, bands at 8 k-points, spin-polarised): 28 min on 16 vCPUs (Intel Xeon).", "HSE06 single point with band energies (24 atoms, 75 k-points, bands at 8 k-points, spin-polarised): 8.2 min on 32 vCPUs (AMD EPYC).", "PBEsol+U single point, 6 runs (24 atoms, 15 k-points, spin-polarised): 20 to 38 s each on 4 vCPUs (AMD EPYC), summing to 3.1 min.", "PBEsol+U search for the lowest filling of the orbitals (24 atoms, 15 k-points, spin-polarised, light settings): 23 s on 4 vCPUs (AMD EPYC).", "Together these used 12 vCPU-hours."]}}